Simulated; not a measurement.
{"formula": "CoPdP", "space_group": "P4/nmm", "property": "vacancy", "of": {"defect": "Co vacancy", "charge": 0}, "method": {"name": "r²SCAN supercell, relaxed in a fixed cell", "program": "dft", "known_error": "In 25 pure metals the vacancy's energy was 0.3 eV from the measured one on average and up to 1.1 eV off; no alloy or metallic compound was checked, and of magnetic compounds only two oxides, whose O vacancies were 0.3 and 0.9 eV too high."}, "notes": ["It is in a supercell of 60 atoms that repeats every 9.9 Å.", "In the compound the chemical potential of Co is at most its element's, and wherever it is lower, the vacancy costs less by as much."], "values": {"formation_energy_with_its_atom_put_in_its_element_eV": 1.14, "the_same_with_no_atom_moved_eV": 1.26, "element_as": "ferromagnetic fcc Co (space group Fm-3m, lower in r²SCAN than its usual form)", "change_of_net_moment_muB": 0.0}, "structure": {"origin_choice": 2, "cell": {"a": 3.584, "c": 5.801}, "sites": [["Co", "2a", 0.75, 0.25, 0], ["Pd", "2c", 0.25, 0.25, 0.3808], ["P", "2c", 0.25, 0.25, 0.7806]], "relaxed_in": "r²SCAN", "starting_structure": "a calculated one from the Materials Project"}, "ground_state": {"method": "r²SCAN", "program": "dft", "energy_above_hull_meV_per_atom": 0, "magnetic_order": "none"}, "notes_on_the_results": {"notes": ["Relaxing moves the nearest atoms: 4 P by 0.03 Å inwards; 4 Co by 0.03 Å inwards.", "A learned potential (PET-OMat) gave DFT its first guess, and found no other low minimum by pushing the atoms around this vacancy."]}, "run_times": {"this_property": ["The learned potential PET-OMat, relaxations of a supercell with a vacancy (59 atoms, 1 defect position): 25 s on 16 vCPUs (AMD EPYC).", "r²SCAN relaxation in a fixed cell, 2 runs (3×3×3 k-mesh, 4 steps): 28 s (59 atoms) and 33 s (60 atoms) on 16 vCPUs (AMD EPYC).", "r²SCAN single point, 4 runs (59 atoms): from 22 s (3×3×3 k-mesh) to 1.8 min (192 k-points) on 16 vCPUs (AMD EPYC), summing to 3.9 min.", "r²SCAN single point, 2 runs (6 atoms): 8 s (270 k-points) and 25 s (1,920 k-points) on 4 vCPUs (AMD EPYC).", "Together these used 88 vCPU-minutes.", "Its runs, timed or not, include those on the perfect crystal, but not any shared ones behind its element's energy."]}}